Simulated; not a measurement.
{"formula": "KNaLaNbO5", "space_group": "P4/nmm", "property": "point defect", "of": {"defect": "interstitial H"}, "method": {"name": "r²SCAN supercell at one k-point, searched from several starting structures in PBEsol, corrected for its size, and set against HSE06's band edges", "program": "VASP 6.6.1, with our DFT code for the band edges and the permittivity, and pydefect 0.10.1 for the correction", "known_error": "Hydrogen's levels were 0.07 eV from measured ones on average in eight semiconductors, though in wide gaps it came out deep where a shallow state is also seen; formation energies were 0.5 eV off for Schottky and Frenkel pairs, nearly all in halides, and a like calculation of neutral oxygen vacancies was 0.8 eV off."}, "notes": ["Charges from +1 to −1 were calculated, in a supercell of 72 atoms whose images lie 11.6 Å apart. There, at one mean-value k-point, away from Γ, VASP relaxed twelve defect structures with PBEsol, and then, with r²SCAN, the best at each charge that the defect held. A relaxation stops, often at its first step in the second functional, once it is predicted to gain under 4 meV more in the first or 8 meV in the second, and that gain is counted. One that runs out of steps may have up to 50 meV left. The size correction (after Kumagai and Oba) uses a static permittivity of 13.7 to 13.9 by axis.", "Only its likeliest places were calculated, so a lower one may have been missed. Only the nearest neighbours are listed, so longer bonds may be left out. In such a compound of Nb, HSE06's gap may be too wide as well as too narrow, and the levels' depths err with it. The edges' error also passes into the formation energies of charged states, and of those with a shallow or localised carrier.", "The remaining notes are on the crystal's structure and ground state.", "In a wide-gap oxide of Ti, V, Nb, Ta, Mo or W, the gap in r²SCAN is typically 0 to 15% below the measured edge of absorption, by our tests."], "caution": "Some of these results are doubtful; see the notes after them.", "values": {"host_band_gap_eV": 5.07, "stable_charges": [1, -1], "transition_levels": [{"charges": "+1/-1", "above_valence_band_eV": 3.31, "below_conduction_band_eV": 1.76}], "formation_energy_with_fermi_level_at_valence_band_top_eV": {"+1": -1.93, "-1": 4.69}, "formation_energy_with_fermi_level_in_mid_gap_eV": 0.6, "growth_for_these_energies": {"favours_the_defect": "most", "chemical_potentials_from_elements_at_0_K_eV": {"H": -0.71}, "in_equilibrium_with": ["H₂ gas at 1000 K and 1 bar"]}}, "structure": {"origin_choice": 2, "cell": {"a": 5.796, "c": 8.271}, "sites": [["K", "2a", 0.75, 0.25, 0], ["Na", "2c", 0.25, 0.25, 0.2413], ["La", "2b", 0.75, 0.25, 0.5], ["Nb", "2c", 0.25, 0.25, 0.747], ["O", "2c", 0.25, 0.25, 0.9686], ["O", "8j", 0.0216, 0.0216, 0.6762]], "relaxed_in": "r²SCAN", "starting_structure": "a measured one from the Crystallography Open Database"}, "ground_state": {"method": "r²SCAN", "program": "our DFT code", "energy_above_hull_meV_per_atom": 0, "magnetic_order": "none"}, "notes_on_the_results": {"notes": ["Aligned by the mean electrostatic potential, HSE06's valence-band top lies 0.71 eV below r²SCAN's, and its conduction-band bottom 0.31 eV above r²SCAN's, whose gap is 4.05 eV with the supercell's settings. Unless it is said below, a deep level stays put while those edges move, so its depth changes by that edge's shift.", "The level (+1/−1) takes more than one electron at once (negative U), and there the charge 0 lies 0.53 eV higher with its electron self-trapped (and its self-interaction taken out).", "At a charge of +1, it has 1 O at 0.98 Å. At a charge of −1, it has 1 Nb at 1.96 Å, 1 Na at 2.12 Å and 4 La at 2.78 to 2.82 Å.", "Much of the conduction-band bottom lies on La, whose 4f levels r²SCAN misplaces, so the defect's levels are less sure than usual.", "These further numbers aren't settled. The distortion that traps the electron costs 1.21 eV, so that its light would peak at 2.63 eV.", "With the Fermi level at the valence-band top, the formation energy is 1.91 eV at a charge of 0. By these runs that charge is never stable.", "H₂ is taken as no richer than at 1000 K and 1 bar, and all else is at 0 K. Steam and hydrogen's other gaseous compounds are counted only as solids at 0 K, so in a crystal that hydrogen reduces easily the true formation energy is higher. With the Fermi level less than 1.93 eV above the valence-band top, or less than 0.38 eV below the conduction-band bottom, its energy is below zero, so it would form until it had pushed the Fermi level back."]}, "run_times": {"this_property": ["Our DFT code, r²SCAN single point (18 atoms, 36 k-points): 7 s on 4 vCPUs (Intel Xeon 6975P-C).", "Our DFT code, HSE06 single point (18 atoms, 32 k-points): 42 s on 16 vCPUs (AMD EPYC).", "Our DFT code, r²SCAN single point with band energies (18 atoms, 64 k-points, bands at 4 k-points): 12 s on 4 vCPUs (AMD EPYC).", "Our DFT code, r²SCAN DFPT Γ-point phonons, permittivity and Born charges with their ground state (18 atoms, 36 k-points, further k-points of its own for the field's response): 37 s on 16 vCPUs (AMD EPYC).", "pydefect, finite-size charge corrections, 17 runs: 2 to 3 s each on 4 vCPUs, summing to 37 s.", "Its runs, timed or not, include those on the perfect crystal, and any on an element, but not those behind its hull of competing phases."]}}